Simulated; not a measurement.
{"formula": "Cs6SrBr8", "space_group": "R-3", "property": "relaxed structure and formation energy", "method": {"name": "r²SCAN+rVV10", "program": "dft"}, "notes": ["A learned potential took the relaxation's first steps, and DFT finished it. No distortion of lower symmetry was looked for, except any that an order of spins or orbitals brings, so the crystal may be unstable against one.", "The hull is built from a list of measured and predicted phases of these elements, in the same method. Most of those were relaxed by a learned potential and then loosely by DFT, which in a few left the potential's cell as it was.", "A label such as Br1 counts that element's sites, in the structure's order.", "The formation energy is relative to bcc Cs, fcc Sr (ferromagnetic in r²SCAN+rVV10, unlike the real metal; the moments lower that metal by about 8 meV per Sr atom) and solid Br₂.", "Our list of phases has no other structure of this formula, so none was compared.", "The gap of a halide in r²SCAN+rVV10 is typically 25 to 35% too narrow, by our tests."], "values": {"formation_energy_eV_per_atom": -2.105, "energy_above_hull_meV_per_atom": 35, "cohesive_energy_eV_per_atom": 3.34, "band_gap_eV": 4.7, "gap_is_direct": false, "least_direct_gap_eV": 4.74, "density_g_per_cm3": 3.91, "volume_Å3_per_atom": 43.21, "magnetic_order": "none", "dimensions_of_bonding": 3, "is_polar": false, "nearest_neighbours_Å": {"Sr–Br": 3.05, "Cs–Br": 3.59}, "neighbours": {"Cs": "7 Br at 3.59 to 3.78 Å", "Sr": "6 Br at 3.05 Å [SrBr₆ octahedron]", "Br1": "6 Cs (3 at 3.59 and 3 at 3.63 Å)", "Br2": "1 Sr at 3.05 Å and 5 Cs at 3.59 to 3.78 Å"}, "shortest_distances_of_other_pairs_Å": {"Cs–Cs": 4.0}, "lowest_mixture_of_other_formulas": [{"formula": "CsBr", "space_group": "Pm-3m", "share_of_atoms": 0.733, "formation_energy_eV_per_atom": -2.06, "structure_is_from": "the Materials Project"}, {"formula": "CsSr2Br5", "space_group": "P2_1/c", "share_of_atoms": 0.267, "formation_energy_eV_per_atom": -2.363, "structure_is_by_analogy": true}], "energy_above_that_mixture_meV_per_atom": 35}, "structure": {"cell": {"a": 10.385, "c": 20.819}, "sites": [["Cs", "18f", 0.0168, 0.409, 0.9181], ["Sr", "3a", 0, 0, 0], ["Br", "6c", 0, 0, 0.344], ["Br", "18f", 0.0079, 0.247, 0.0817]], "relaxed_in": "r²SCAN+rVV10", "before_relaxation": {"source": "a calculated one from the Alexandria database", "space_group": "R-3", "cell": {"a": 10.629, "c": 21.38}, "sites": [["Cs", "18f", 0.0197, 0.4072, 0.9183], ["Sr", "3a", 0, 0, 0], ["Br", "6c", 0, 0, 0.343], ["Br", "18f", 0.0106, 0.2449, 0.0817]]}}, "notes_on_the_results": {"notes": ["No moments survive from a start with parallel spins.", "The band gap is indirect, from the zone-boundary point k = (0, 0, 1.5) to Γ. The least direct gap lies at Γ. Here k is in the reciprocal axes of the conventional cell."], "on_the_method": {"known_error": "On compounds with a large volume per atom in our tests, it missed measured formation enthalpies by 0.06 eV per atom and volumes by 1.7% on average. Its competing phases and elements may have used any of our builds. Put on one zero, their energies agreed within 0.13 meV per atom in nine of ten, but about one magnetic run in fifty ended in another state."}}, "run_times": {"relaxation_and_ground_state": ["The learned potential PET-MAD, first guess at the structure, which DFT may not use (15 atoms): 8 s on 4 vCPUs (Intel Xeon).", "r²SCAN+rVV10 single point (15 atoms, 3×3×3 k-mesh, spin-polarised): 8 s on 4 vCPUs (AMD EPYC 9R45).", "r²SCAN+rVV10 relaxation, 2 runs (15 atoms): 34 s (3×3×3 k-mesh, 5 steps) and 43 s (4×4×4 k-mesh, 2 steps) on 4 vCPUs (Intel Xeon).", "r²SCAN+rVV10 single point with band energies, 2 runs (15 atoms, 3×3×3 k-mesh): 20 s (bands at 13 k-points) and 67 s (bands at 28 k-points) on 4 vCPUs.", "Together these used 12 vCPU-minutes."]}}